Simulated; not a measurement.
{"formula": "Ti4WC4N", "space_group": "R-3m", "property": "plasma frequency and Fermi velocity", "method": {"name": "r²SCAN", "program": "The DFT code and BoltzTraP2 26.3.1", "known_error": "In our tests on 28 metals, its plasma frequencies missed the measured ones by 13% in the median and were mostly too high, most of all in the magnets Fe and FeSn, at 1.7 and 2.6 times the measured."}, "notes": ["BoltzTraP2 interpolated the bands from 1633 irreducible k-points. The sums over the Fermi surface are at 300 K, without spin–orbit coupling. The plasma frequency is Drude's, unscreened. All electrons are taken to have one mean free path λ, which isn't calculated. Correlations that make electrons heavier are left out."], "structure": {"cell": {"a": 3.046, "c": 37.425}, "sites": [["Ti", "6c", 0, 0, 0.2], ["Ti", "6c", 0, 0, 0.4007], ["W", "3a", 0, 0, 0], ["C", "6c", 0, 0, 0.1009], ["C", "6c", 0, 0, 0.2997], ["N", "3b", 0, 0, 0.5]], "relaxed_in": "r²SCAN", "starting_structure": "a calculated one, made by putting other elements into a structure from the Materials Project or the Crystallography Open Database and relaxing it with the learned potential PET-OMat"}, "values": {"plasma_frequency_eV": 4.77, "rms_fermi_velocity_1e5_m_per_s": 5.12, "resistivity_times_mean_free_path_1e-16_ohm_m2": 12.0, "lowest_plasma_frequency_eV": 4.64, "highest_plasma_frequency_eV": 4.84, "resistivity_times_mean_free_path_along_best_axis_1e-16_ohm_m2": 11.5, "resistivity_times_mean_free_path_along_worst_axis_1e-16_ohm_m2": 13.0}, "ground_state": {"method": "r²SCAN", "program": "dft", "energy_above_hull_meV_per_atom": 51, "magnetic_order": "none"}, "notes_on_the_results": {"notes": ["The plasma frequency is 4.84 eV in the ab plane and 4.64 along c, with a root mean square of 4.77. On their own k-mesh, these sums have 0.33 states per eV and atom at the Fermi level.", "The resistivity times λ is 11.5 × 10⁻¹⁶ Ω m² in the ab plane and 13.0 along c, with a harmonic mean of 12.0."]}, "run_times": {"this_property": ["r²SCAN single point with band energies (10 atoms, 578 k-points, bands at 72 k-points): 12 s on 4 vCPUs (AMD EPYC).", "r²SCAN single point with band energies, 6 runs (10 atoms, 578 k-points): from 8 s (bands at 228 k-points) to 16 s (bands at 1,633 k-points) on 16 vCPUs (AMD EPYC), summing to 62 s.", "BoltzTraP2, band interpolation and Boltzmann transport, 4 runs (10 atoms, 6 bands): from 6 s (72 irreducible k-points) to 21 s (1,633 irreducible k-points) on 4 vCPUs (AMD EPYC), summing to 41 s.", "Together these used 20 vCPU-minutes."]}}